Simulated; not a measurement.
{"property": "hyperfine couplings of a paramagnetic defect, as ESR and ENDOR would see them", "host": "bulk hexagonal BN", "formula": "BN", "defect": "Al on a site of B next to C on a site of B", "symbol": "Al_B–C_B", "charge": 0, "spin_S": "1/2", "method": "Every coupling is calculated by DFT, and not measured, in the plane-wave PAW program VASP 6.6.1 (a patched build), with the tensors as in Szász, Hornos, Marsman and Gali (Phys. Rev. B 88, 075202). Each is under its method's name: the screened hybrid HSE06; DD-PBE0, an unscreened hybrid with a share of 1/ε∞ = 0.262 of exact exchange (with ε∞ from r²SCAN in our DFT code); the meta-GGA r²SCAN; or the GGA PBEsol. With less exact exchange a trapped carrier tends to spread further. The cell has 168 sites, on the measured lattice (Wyckoff, Crystal Structures, volume 1, 1963), with the Γ point alone, a cutoff of 400 eV and the PAW files Al_GW, B, C and N. The starting structure and the spin came from an earlier search over sites, shapes and spins, in r²SCAN and HSE06 in our DFT code. HSE06 relaxed it at that spin, aiming at forces under 0.05 eV/Å. Each method was then made self-consistent at that one structure and spin, from HSE06's orbitals. The contact term includes VASP's perturbative term for the core's polarisation at B, C and N, which VASP finds with a GGA's potential in every method. It leaves out the frozen core's polarisation at Al. The calculation is scalar-relativistic, with no spin–orbit coupling, and so has no g shift and no orbital term. It has no vibrations either. Nuclear spins, moments and abundances are from EasySpin's table, after Stone (IAEA INDC(NDS)-0658 and 0650).", "lab_check": "For nuclei other than transition-metal guests' own, the method passed its check against 73 measured couplings of 45 centres: HSE06's median error in a coupling's size was 7%, with 65 within 30%. DD-PBE0's was 7%, r²SCAN's 10% and PBEsol's 19%. HSE06's median error in 16 measured quadrupole couplings' sizes was 8%, and 58 of 71 centres had the point group of their source's model. Signs weren't checked, and many of the measured values were read from abstracts or from others' tables. Another 8 measured centres have no finished calculation.", "known_error": "In tests in HSE06 on a few centres, the largest coupling of the atom with the most spin changed by up to 7% in a cell twice as large (5 centres, in SiC, AlN, Si₃N₄ and HfO₂), by up to 3% with a higher cutoff and finer grids (9 centres), and by under 1% when relaxed further (10). In the first two of those tests, weaker couplings changed by up to 11% and 6%. All of those were at the Γ point. For five more centres in smaller cells of InGaZnO₄, In₂O₃ and ZnO, three of them at a mean-value point, the higher cutoff and finer grids changed none by over 4%. In narrower gaps the spin reaches further, and the errors are larger: for Se⁺ in Si, in PBEsol, 512 sites on a mesh changed the nearest Si's coupling by about 20%, and a weaker one by over a factor of two. Each PAW file was tested on a few small radicals or free ions, against all-electron X2C in PySCF in the same functional, with the coupling's operator by our own code. Each isotope below has VASP's error in a for the worst test with s-like spin, and for the worst with pure p or d spin, whose a comes from polarisation alone, where there was such a test. Those errors are percentages of the all-electron HSE06 value, and a positive one lies on the side away from zero. With p or d spin, much of r²SCAN's and PBEsol's difference from HSE06 in a is this error in the core's treatment, so b and the atoms' spins compare the functionals more fairly. The field gradients weren't tested in that way. Quadrupole couplings of B, Zn, Ga, Ge and In may be somewhat off. Searching 61 defects again, with three times the random moves, found a lower state at 7 of their 183 stable charges (4%).", "definitions": "Couplings are for H = S·A·I, with the state's whole spin S, and include the sign of the isotope's magnetic moment. The isotropic part a is the contact term. The axial part b is half of the dipolar principal value of largest size, so an axial tensor has a + 2b along its axis and a − b across it. At g = 2, 28.0 MHz splits a line by 1 mT. Vzz is the electric field gradient's principal value of largest size, and η is |Vxx − Vyy|/|Vzz|. In the methods other than HSE06, b and Vzz are from the principal values whose axes lie nearest to HSE06's. An atom's spin is the net spin, in electrons, of all the space that is nearer to it than to any other atom, so a vacancy's is shared among its neighbours. The parts by angular momentum are those within its PAW sphere, which misses much of a diffuse orbital and can take in some of a neighbour's. Places are in Å from the defect's middle. They and the axes are in the Cartesian frame of the primitive cell below. A small v is a vacancy.", "notes": ["The quadrupole coupling of Al may be somewhat too small, through its PAW file."], "structure_in_HSE06": {"in_words": "One Al lies 0.94 Å from a 3-fold site of B, with 4 N at 1.75 to 2.09 Å. One C lies on a 3-fold site of B, with 3 N at 1.37 to 1.43 Å. Those two atoms are 2.72 Å apart.", "atoms_as_element_x_y_z_spin": ["Al 0.64 1.09 0.49 0.02", "C -0.64 -1.09 -0.49 0.53", "N -0.73 0.25 -0.23 0.04", "N -1.85 -1.81 -0.47 0.03", "N 0.62 -1.77 -0.40 0.02", "N 2.06 0.30 -0.13 0.00", "N 0.66 2.74 -0.11 0.00"]}, "spin_on_all_atoms_by_element": {"HSE06": {"Al": 0.02, "B": 0.29, "C": 0.54, "N": 0.16}, "DD-PBE0": {"Al": 0.02, "B": 0.28, "C": 0.54, "N": 0.16}, "r²SCAN": {"Al": 0.02, "B": 0.31, "C": 0.54, "N": 0.13}, "PBEsol": {"Al": 0.03, "B": 0.35, "C": 0.43, "N": 0.19}}, "isotopes": {"¹³C": {"I": "1/2", "γ/2π_MHz/T": 10.708, "natural_abundance_percent": 1.07, "tests_on_radicals": {"with s-like spin": {"all_electron_a_in_HSE06_MHz": 288, "VASP's_error_percent": {"HSE06": 1, "r²SCAN": 9, "PBEsol": 5}}, "with pure p spin": {"all_electron_a_in_HSE06_MHz": 83.2, "VASP's_error_percent": {"HSE06": 5, "r²SCAN": 40, "PBEsol": 19}}, "VASP's_error_in_b_in_HSE06_percent": 3}}, "²⁷Al": {"I": "5/2", "γ/2π_MHz/T": 11.103, "Q_barn": 0.1466, "natural_abundance_percent": 100.0, "tests_on_radicals": {"with s-like spin": {"all_electron_a_in_HSE06_MHz": 640, "VASP's_error_percent": {"HSE06": -1, "r²SCAN": -5, "PBEsol": 0}}, "with pure p spin": {"all_electron_a_in_HSE06_MHz": -118, "VASP's_error_percent": {"HSE06": 4, "r²SCAN": 11, "PBEsol": -4}}, "VASP's_error_in_b_in_HSE06_percent": 0}}, "¹¹B": {"I": "3/2", "γ/2π_MHz/T": 13.663, "Q_barn": 0.04059, "natural_abundance_percent": 80.1, "tests_on_radicals": {"with s-like spin": {"all_electron_a_in_HSE06_MHz": 375, "VASP's_error_percent": {"HSE06": 1, "r²SCAN": 2, "PBEsol": 4}}, "with pure p spin": {"all_electron_a_in_HSE06_MHz": -22.0, "VASP's_error_percent": {"HSE06": 99, "r²SCAN": -81, "PBEsol": 5}}, "VASP's_error_in_b_in_HSE06_percent": 2}}, "¹⁴N": {"I": "1", "γ/2π_MHz/T": 3.078, "Q_barn": 0.02044, "natural_abundance_percent": 99.632, "tests_on_radicals": {"with s-like spin": {"all_electron_a_in_HSE06_MHz": 127, "VASP's_error_percent": {"HSE06": 2, "r²SCAN": 13, "PBEsol": 5}}, "with pure p spin": {"all_electron_a_in_HSE06_MHz": 26.2, "VASP's_error_percent": {"HSE06": 6, "r²SCAN": 67, "PBEsol": 22}}, "VASP's_error_in_b_in_HSE06_percent": 3}}}, "about_the_shells": "No symmetry was imposed on the runs. The approximate point group has those of the crystal's operations that keep the nearby atoms within 0.07 Å (0.2 Å in a flexible network, if its bonds match), and the main spins and their couplings within 15%, in HSE06 or on a mesh if one was run. Spins and tensors are averaged over it, since the supercell and its k-point often have less symmetry than the defect. Where they split like nuclei by more than that, the group found is too low. A shell is the nuclei of one element that lie about as far from the defect's middle and whose principal values match within about 5% of the largest, by symmetry or by chance. Its values are their mean, and its place, neighbours and axis are those of one of them. Only the defect's own atoms, those with the most spin and the most strongly coupled are given, and none that lies nearly as close to the defect's image in the next cell. The values are for one frozen structure, whose spin can be gathered on fewer atoms than ESR finds. A real centre that hops or tunnels between like distortions shows their average, and one on another of the host's sites may differ.", "approximate_point_group": "C1", "shells": [{"nucleus": "¹³C", "count": 1, "role": "the defect's own and the one with the most spin in HSE06", "place_Å": "-0.64 -1.09 -0.49", "neighbours": "3 N at 1.37 to 1.43 Å", "spin_on_each_atom": {"HSE06": 0.535, "DD-PBE0": 0.54, "r²SCAN": 0.538, "PBEsol": 0.435}, "spin_in_its_sphere_in_HSE06": {"s": 0.029, "p": 0.332}, "isotropic_a_MHz": {"HSE06": 129, "DD-PBE0": 131, "r²SCAN": 172, "PBEsol": 86.3}, "core's_part_of_a_in_HSE06_MHz": -77.3, "axial_b_MHz": {"HSE06": 64.3, "DD-PBE0": 65.0, "r²SCAN": 67.3, "PBEsol": 52.4}, "principal_values_in_HSE06_MHz": [258, 65.2, 65.0], "axis_of_b_in_HSE06": "-0.03 -0.11 0.99"}, {"nucleus": "²⁷Al", "count": 1, "role": "the defect's own", "place_Å": "0.64 1.09 0.49", "from_the_nearest_atom_with_the_most_spin_Å": 2.72, "neighbours": "4 N at 1.75 to 2.09 Å", "spin_on_each_atom": {"HSE06": 0.023, "DD-PBE0": 0.023, "r²SCAN": 0.023, "PBEsol": 0.025}, "spin_in_its_sphere_in_HSE06": {"s": 0.003, "p": 0.006, "d": 0.003}, "isotropic_a_MHz": {"HSE06": 23.7, "DD-PBE0": 23.7, "r²SCAN": 25.3, "PBEsol": 24.5}, "axial_b_MHz": {"HSE06": 2.6, "DD-PBE0": 2.59, "r²SCAN": 2.62, "PBEsol": 2.7}, "principal_values_in_HSE06_MHz": [28.9, 21.7, 20.5], "axis_of_b_in_HSE06": "0.87 0.16 -0.47", "quadrupole_coupling_eQVzz/h_MHz": {"HSE06": 17.6, "DD-PBE0": 17.7, "r²SCAN": 17.1, "PBEsol": 17.3}, "η_in_HSE06": 0.21}, {"nucleus": "¹¹B", "count": 1, "place_Å": "-1.88 1.06 -0.38", "from_the_nearest_atom_with_the_most_spin_Å": 2.49, "neighbours": "3 N at 1.42 to 1.48 Å", "spin_on_each_atom": {"HSE06": 0.056, "DD-PBE0": 0.056, "r²SCAN": 0.057, "PBEsol": 0.058}, "spin_in_its_sphere_in_HSE06": {"s": 0.002, "p": 0.029}, "isotropic_a_MHz": {"HSE06": 6.01, "DD-PBE0": 6.17, "r²SCAN": 9.65, "PBEsol": 5.06}, "core's_part_of_a_in_HSE06_MHz": -5.49, "axial_b_MHz": {"HSE06": 3.5, "DD-PBE0": 3.49, "r²SCAN": 3.61, "PBEsol": 3.72}, "principal_values_in_HSE06_MHz": [13.0, 3.56, 1.47], "axis_of_b_in_HSE06": "-0.28 0.11 0.95", "quadrupole_coupling_eQVzz/h_MHz": {"HSE06": 3.34, "DD-PBE0": 3.36, "r²SCAN": 3.36, "PBEsol": 3.05}, "η_in_HSE06": 0.07}, {"nucleus": "¹¹B", "count": 1, "place_Å": "1.94 -1.09 -0.35", "from_the_nearest_atom_with_the_most_spin_Å": 2.58, "neighbours": "3 N at 1.41 to 1.49 Å", "spin_on_each_atom": {"HSE06": 0.041, "DD-PBE0": 0.041, "r²SCAN": 0.043, "PBEsol": 0.046}, "spin_in_its_sphere_in_HSE06": {"s": 0.002, "p": 0.022}, "isotropic_a_MHz": {"HSE06": 3.02, "DD-PBE0": 3.11, "r²SCAN": 5.95, "PBEsol": 2.7}, "core's_part_of_a_in_HSE06_MHz": -4.12, "axial_b_MHz": {"HSE06": 2.47, "DD-PBE0": 2.43, "r²SCAN": 2.62, "PBEsol": 2.96}, "principal_values_in_HSE06_MHz": [7.95, 1.54, -0.43], "axis_of_b_in_HSE06": "0.11 -0.15 0.98", "quadrupole_coupling_eQVzz/h_MHz": {"HSE06": 3.39, "DD-PBE0": 3.41, "r²SCAN": 3.4, "PBEsol": 3.07}, "η_in_HSE06": 0.2}, {"nucleus": "¹¹B", "count": 1, "place_Å": "-1.85 -3.24 -0.47", "from_the_nearest_atom_with_the_most_spin_Å": 2.47, "neighbours": "3 N at 1.43 to 1.44 Å", "spin_on_each_atom": {"HSE06": 0.033, "DD-PBE0": 0.032, "r²SCAN": 0.034, "PBEsol": 0.035}, "spin_in_its_sphere_in_HSE06": {"s": 0.001, "p": 0.017}, "isotropic_a_MHz": {"HSE06": 2.33, "DD-PBE0": 2.42, "r²SCAN": 4.37, "PBEsol": 1.86}, "core's_part_of_a_in_HSE06_MHz": -3.28, "axial_b_MHz": {"HSE06": 1.86, "DD-PBE0": 1.84, "r²SCAN": 1.96, "PBEsol": 2.14}, "principal_values_in_HSE06_MHz": [6.05, 1.56, -0.62], "axis_of_b_in_HSE06": "-0.03 0.22 0.98", "quadrupole_coupling_eQVzz/h_MHz": {"HSE06": 3.5, "DD-PBE0": 3.52, "r²SCAN": 3.53, "PBEsol": 3.21}, "η_in_HSE06": 0.05}, {"nucleus": "¹⁴N", "count": 1, "place_Å": "0.62 -1.77 -0.40", "from_the_nearest_atom_with_the_most_spin_Å": 1.43, "neighbours": "1 C at 1.43 Å and 2 B at 1.45 to 1.49 Å", "spin_on_each_atom": {"HSE06": 0.021, "DD-PBE0": 0.021, "r²SCAN": 0.016, "PBEsol": 0.025}, "spin_in_its_sphere_in_HSE06": {"s": -0.002, "p": -0.007}, "isotropic_a_MHz": {"HSE06": -4.67, "DD-PBE0": -4.78, "r²SCAN": -3.05, "PBEsol": -3.25}, "core's_part_of_a_in_HSE06_MHz": 0.28, "axial_b_MHz": {"HSE06": 1.02, "DD-PBE0": 1.03, "r²SCAN": 0.99, "PBEsol": 0.93}, "principal_values_in_HSE06_MHz": [-5.79, -5.59, -2.64], "axis_of_b_in_HSE06": "0.13 -0.21 0.97", "quadrupole_coupling_eQVzz/h_MHz": {"HSE06": 2.43, "DD-PBE0": 2.44, "r²SCAN": 2.47, "PBEsol": 2.28}, "η_in_HSE06": 0.29}, {"nucleus": "¹¹B", "count": 1, "place_Å": "0.65 -3.21 -0.45", "from_the_nearest_atom_with_the_most_spin_Å": 2.48, "neighbours": "3 N at 1.45 Å", "spin_on_each_atom": {"HSE06": 0.029, "DD-PBE0": 0.029, "r²SCAN": 0.03, "PBEsol": 0.03}, "spin_in_its_sphere_in_HSE06": {"s": 0.001, "p": 0.015}, "isotropic_a_MHz": {"HSE06": 1.79, "DD-PBE0": 1.87, "r²SCAN": 3.58, "PBEsol": 1.23}, "core's_part_of_a_in_HSE06_MHz": -2.89, "axial_b_MHz": {"HSE06": 1.55, "DD-PBE0": 1.54, "r²SCAN": 1.61, "PBEsol": 1.7}, "principal_values_in_HSE06_MHz": [4.89, 1.25, -0.76], "axis_of_b_in_HSE06": "0.06 0.01 1.00", "quadrupole_coupling_eQVzz/h_MHz": {"HSE06": 3.47, "DD-PBE0": 3.49, "r²SCAN": 3.49, "PBEsol": 3.19}, "η_in_HSE06": 0.04}, {"nucleus": "¹⁴N", "count": 1, "place_Å": "-1.85 -1.81 -0.47", "from_the_nearest_atom_with_the_most_spin_Å": 1.4, "neighbours": "1 C at 1.40 Å and 2 B at 1.43 to 1.46 Å", "spin_on_each_atom": {"HSE06": 0.031, "DD-PBE0": 0.031, "r²SCAN": 0.026, "PBEsol": 0.035}, "spin_in_its_sphere_in_HSE06": {"s": -0.001, "p": 0.001}, "isotropic_a_MHz": {"HSE06": -2.24, "DD-PBE0": -2.32, "r²SCAN": -0.21, "PBEsol": -1.38}, "core's_part_of_a_in_HSE06_MHz": -0.38, "axial_b_MHz": {"HSE06": 1.57, "DD-PBE0": 1.58, "r²SCAN": 1.51, "PBEsol": 1.48}, "principal_values_in_HSE06_MHz": [-3.83, -3.78, 0.9], "axis_of_b_in_HSE06": "-0.22 -0.24 0.94", "quadrupole_coupling_eQVzz/h_MHz": {"HSE06": 2.06, "DD-PBE0": 2.07, "r²SCAN": 2.1, "PBEsol": 1.92}, "η_in_HSE06": 0.27}], "agreement_between_methods": {"about": "Each is against HSE06. The overlap is 1 − Σ|s − s′|/Σ(|s| + |s′|) over all atoms, and is 1 where their spins are the same. The counts and the mean are over the shells above that have a principal value of 5 MHz or more in HSE06, and the mean is of the changes' sizes, in the principal value whose axis lies nearest to that of HSE06's largest. DD-PBE0 has nearly HSE06's share of exact exchange in this host, so their agreement is little test.", "DD-PBE0": {"overlap_of_the_atoms'_spins": 0.99, "shells_with_the_same_sign_of_a": "6 of 6", "same_strongest_shell": true, "mean_change_in_the_largest_principal_value_percent": 1}, "r²SCAN": {"overlap_of_the_atoms'_spins": 0.98, "shells_with_the_same_sign_of_a": "6 of 6", "same_strongest_shell": true, "mean_change_in_the_largest_principal_value_percent": 27}, "PBEsol": {"overlap_of_the_atoms'_spins": 0.9, "shells_with_the_same_sign_of_a": "6 of 6", "same_strongest_shell": true, "mean_change_in_the_largest_principal_value_percent": 12}}, "host_crystal": {"space_group": "P6_3/mmc", "primitive_cell_Å": ["2.5040 0.0000 0.0000", "-1.2520 2.1685 0.0000", "0.0000 0.0000 6.6610"], "supercell_matrix": [[-2, 3, -1], [-2, 3, 1], [5, 3, -1]], "nearest_image_Å": 12.8}, "run_times": ["a rough start in PBEsol or PBEsol+U, an HSE06 relaxation, and the couplings in HSE06 and then in the three other methods, in VASP (168 atoms): 1,935 s on 16 vCPUs (AMD EPYC)."]}